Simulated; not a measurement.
{"material": "AlN with La on 16.7% of the cation sites, as a (0001) film at -3% biaxial strain", "series": ["AlN with 8 X on cation sites, in a cell of 48 formula units, as a film at -3% strain: the element X changes", "AlN with n La on cation sites, in a cell of 48 formula units, as a film at -3% strain: the number n changes", "AlN with 8 La on cation sites, in a cell of 48 formula units, as a film: the strain changes", "Wurtzites with 8 La on cation sites, in a cell of 48 formula units, as a film at -3% strain: the host changes"], "method": "Plane-wave PAW DFT in our DFT code, with static nuclei, in a neutral periodic cell of 48 formula units, Al40La8N48. Structures were searched with the learned potential PET-MAD, which also proposed the steps, and relaxed on r²SCAN+rVV10's forces at the k-point (¼, ¼, ¼). Values in r²SCAN, PBEsol and LDA are each relaxed again in that functional, on its own lattice, and HSE06's are single points on the r²SCAN+rVV10 structures. Energies, gaps and charges are taken on four k-points that include Γ, after a search for lower electronic states, which also tries spin in the main method, and in the others if the gap is narrow. A gap is between the last filled and the first empty level there, a defect's included. The smooth cutoff is centred at 570 eV, or 510 eV in HSE06. The film is a bulk cell with no surfaces, whose plane is held at this strain from the same composition's stress-free wurtzite phase (positive is tensile). Its height is free. The cations are in one fixed quasi-random arrangement. Coordinations are Hoppe's effective ones, with their weighted bond lengths. The layered structure is the wurtzite's own cell, relaxed with each column's mean buckling held at zero, so it needn't be a minimum. Two cells' levels are lined up by the mean electrostatic potential at their N atoms. There is no vibrational, surface or interface energy.", "known_errors": ["The checks against measurements give mean differences, for r²SCAN+rVV10 unless another method is named. Our marks were set beforehand. A value's is in brackets, and changes between compositions or stresses have to be within 50% of their size, with 80% going the right way.", "The lattice constant a, against AlScN and GaScN films: 0.8% off on 13 values (mark 1%); the changes are 31% off; 9 of 9 go the right way. This met our marks.", "The ratio c/a, against AlScN, AlBN, GaScN and ZnMgO films: 0.9% off on 20 values (mark 1.5%); the changes are 33% off; 12 of 12 go the right way. This met our marks.", "The HSE06 gap, against AlScN, AlBN, AlYN and ZnMgO films: 12% off on 13 values (mark 10%); the changes are 39% off; 7 of 8 go the right way. This missed our marks.", "The dopant's share past which rock salt is lower than wurtzite, against where it first appears in films: 33% off on 4 values (mark 25%). This missed our marks. It's 49% against 35 to 40% in AlScN, 37% against 58% in ZnMgO, and 19% against 30% in AlCrN.", "Other dopants weren't checked, nor the effects of vacancies or strain.", "VASP's r²SCAN+rVV10 differs by 1% on 7 energies (of 339 meV per formula unit on average).", "In undoped crystals, on 33 energies (of 350 meV per formula unit on average), the differences from the RPA are 3% for r²SCAN+rVV10, 5% for r²SCAN, 9% for PBEsol, 6% for LDA and 4% for HSE06.", "A doped cell's stress-free phases are searched twice, the second time harder. So a lower form may remain.", "Another quasi-random arrangement of the dopants changed 36 energies between phases by 5% on average, and 27 meV per formula unit at most."], "changes": {"from": "AlN with La on 16.7% of the cation sites, as a (0001) film at 0% biaxial strain", "the wurtzite phase's gap, in eV": {"r²SCAN+rVV10": -0.01, "r²SCAN": -0.01, "PBEsol": -0.02, "LDA": -0.03, "HSE06": 0.0, "methods_agree_on_the_sign": "too close to tell"}, "the wurtzite phase's last filled and first empty levels, in eV": {"HSE06": [0.1, 0.1]}}, "phases": {"wurtzite": {"search": "PET-MAD relaxed 17 starts, of which 17 kept this phase, and r²SCAN+rVV10 refined 1.", "r²SCAN+rVV10": {"a_A": 3.148, "c_A": 5.297, "c_over_a": 1.683, "mean_u": 0.3737, "least_and_most_buckling_of_a_column_A": [0.15, 0.87], "volume_per_cation_site_A3": 22.73, "by_element": {"Al": {"coordination": 3.9, "bond_A": 1.89, "bader_charge_e": 2.49}, "La": {"coordination": 4.0, "bond_A": 2.312, "bader_charge_e": 1.79}, "N": {"coordination": 3.5, "bond_A": 1.898, "bader_charge_e": -2.37}}, "mean_stress_in_the_plane_GPa": -11.5}, "r²SCAN": {"a_A": 3.153, "c_A": 5.304}, "PBEsol": {"a_A": 3.153, "c_A": 5.299}, "LDA": {"a_A": 3.128, "c_A": 5.259}, "gap_eV": {"r²SCAN+rVV10": 2.81, "r²SCAN": 2.83, "PBEsol": 2.24, "LDA": 2.33, "HSE06": 3.62}}, "layered hexagonal (held flat)": {"not_found": "In r²SCAN+rVV10 it distorted past our own limit of 0.40 Å rms. It ended 0.43 Å rms from that lattice's sites. That end lies at +424.6 meV per formula unit from the wurtzite phase."}}, "r²SCAN+rVV10_structure_of_the_wurtzite_phase": {"cell_A": [[9.444, 0.0, 0.0], [0.0, 10.905, 0.0], [0.0, 0.0, 10.594]], "fractional_positions": {"Al": "0.0038 0.9992 0.9940; 0.1603 0.2467 0.9944; 0.9943 0.1611 0.2378; 0.1599 0.4073 0.2395; 0.9898 0.9992 0.4958; 0.1490 0.2531 0.4878; 0.9944 0.1660 0.7465; 0.1604 0.4062 0.7533; 0.0090 0.5034 0.9909; 0.1604 0.7526 0.0070; 0.0070 0.6769 0.2410; 0.1584 0.9290 0.2410; 0.9956 0.5013 0.5116; 0.1443 0.7610 0.4999; 0.9920 0.6695 0.7492; 0.1469 0.9225 0.7562; 0.3276 0.9974 0.9929; 0.4983 0.2494 0.0079; 0.3270 0.1784 0.2402; 0.5121 0.3986 0.2372; 0.5094 0.2451 0.4849; 0.3244 0.1563 0.7513; 0.3274 0.4883 0.0206; 0.4982 0.7506 0.9953; 0.5019 0.9332 0.2550; 0.5107 0.7553 0.5214; 0.5023 0.9209 0.7529; 0.8295 0.2541 0.9848; 0.6731 0.1599 0.2584; 0.6759 0.9928 0.4931; 0.8326 0.2452 0.5128; 0.6649 0.1565 0.7367; 0.8426 0.4195 0.7477; 0.6683 0.5041 0.0013; 0.8485 0.7499 0.9876; 0.8509 0.9202 0.2577; 0.6783 0.4981 0.5197; 0.8348 0.7458 0.5140; 0.6763 0.6737 0.7528; 0.8396 0.9150 0.7405", "La": "0.3294 0.0061 0.5011; 0.5111 0.3901 0.7652; 0.3378 0.6746 0.2480; 0.3344 0.4887 0.4785; 0.3174 0.6777 0.7570; 0.6720 0.9991 0.0110; 0.8447 0.4115 0.2657; 0.6734 0.6887 0.2609", "N": "0.9980 0.0049 0.1760; 0.1532 0.2461 0.1755; 0.9894 0.1623 0.4291; 0.1175 0.4067 0.4140; 0.9952 0.0083 0.6781; 0.1601 0.2434 0.6806; 0.9966 0.1644 0.9287; 0.1675 0.4100 0.9361; 0.0330 0.5216 0.1672; 0.1505 0.7731 0.1796; 0.9915 0.6608 0.4311; 0.1327 0.9123 0.4158; 0.0084 0.5032 0.6938; 0.1223 0.7734 0.6746; 0.0098 0.6650 0.9277; 0.1640 0.9146 0.9390; 0.3307 0.0099 0.1929; 0.5091 0.2315 0.1853; 0.3271 0.2108 0.4155; 0.5514 0.4026 0.4199; 0.3218 0.9899 0.7181; 0.4887 0.2026 0.6573; 0.3322 0.1684 0.9378; 0.4967 0.4169 0.9772; 0.3357 0.4615 0.2005; 0.5053 0.7960 0.1591; 0.3279 0.7037 0.4861; 0.5250 0.9007 0.4287; 0.3157 0.4803 0.6902; 0.5262 0.7646 0.6937; 0.3289 0.6574 0.9898; 0.4757 0.9051 0.9242; 0.6793 0.9968 0.2290; 0.8259 0.2227 0.1638; 0.6757 0.1608 0.4399; 0.8371 0.4114 0.4859; 0.6720 0.9945 0.6847; 0.8292 0.2489 0.6927; 0.6552 0.1957 0.9118; 0.8380 0.4221 0.9372; 0.6525 0.4989 0.1736; 0.8639 0.7704 0.1656; 0.6671 0.6608 0.4775; 0.8362 0.9051 0.4416; 0.6886 0.5129 0.6964; 0.8351 0.7514 0.6908; 0.6707 0.6707 0.9392; 0.8621 0.9064 0.9158"}}, "run_times": ["one phase's search with PET-MAD, and its r²SCAN+rVV10 relaxations in our DFT code (96 atoms): 182 s on 4 vCPUs (AMD EPYC).", "one phase's search with PET-MAD, and its r²SCAN+rVV10 relaxations in our DFT code (96 atoms): 133 s on 8 vCPUs (AMD EPYC).", "one phase's r²SCAN+rVV10 relaxations in our DFT code as a clamped film, with starts and steps from PET-MAD (96 atoms): 108 s on 8 vCPUs (AMD EPYC).", "one route's r²SCAN+rVV10 relaxations and elastic bands in our DFT code, with starts and steps from PET-MAD (96 atoms): 3,904 s on 8 vCPUs (Intel Xeon).", "r²SCAN+rVV10 single points in our DFT code, with a search for lower electronic states and Bader charges (96 atoms): 512 s on 8 vCPUs (Intel Xeon).", "the phases, bands and saddle relaxed again in r²SCAN, in our DFT code, with steps from PET-MAD (96 atoms): 1,843 s on 8 vCPUs (Intel Xeon).", "r²SCAN single points in our DFT code, with a search for lower electronic states (96 atoms): 72 s on 8 vCPUs (Intel Xeon).", "the phases, bands and saddle relaxed again in PBEsol, in our DFT code, with steps from PET-MAD (96 atoms): 1,827 s on 8 vCPUs (AMD EPYC).", "PBEsol single points in our DFT code, with a search for lower electronic states (96 atoms): 84 s on 8 vCPUs (Intel Xeon).", "the phases, bands and saddle relaxed again in LDA, in our DFT code, with steps from PET-MAD (96 atoms): 1,106 s on 8 vCPUs (AMD EPYC).", "LDA single points in our DFT code, with a search for lower electronic states (96 atoms): 172 s on 8 vCPUs (Intel Xeon).", "HSE06 single points in our DFT code, with a search for lower electronic states (96 atoms): 525 s on 16 vCPUs (Intel Xeon 6975P-C)."]}